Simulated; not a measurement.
{"formula": "Sc6Mn5Al7", "space_group": "P6_3/mcm", "property": "electric field gradients and quadrupole couplings", "method": {"name": "r²SCAN", "program": "dft", "known_error": "In our tests on 74 crystals, none a known magnet or with a U, 83 quadrupole couplings lay typically 10% from the measured ones, but small ones can be far off, and in four salts with nearly degenerate d orbitals Fe's Mössbauer splittings were mostly 1.6 to 3 times too large."}, "notes": ["The gradients are for atoms at rest. Vzz is the tensor's principal value of largest size. A coupling is the size of eQVzz/h, for the isotope's tabulated quadrupole moment Q (Stone, IAEA, INDC(NDS)-0833, 2021). A site's number counts its element's sites in the structure's order.", "The remaining notes are on the crystal's structure and ground state.", "r²SCAN can give a metal moments that are too large, or that the real one lacks, and can choose the wrong order."], "caution": "Some of these results are doubtful; see the notes after them.", "structure": {"cell": {"a": 9.233, "c": 8.589}, "sites": [["Sc", "12k", 0.3325, 0, 0.0598], ["Mn", "4d", "1/3", "2/3", 0], ["Mn", "6g", 0.8373, 0, 0.25], ["Al", "2b", 0, 0, 0], ["Al", "12j", 0.1659, 0.6754, 0.25]], "relaxed_in": "r²SCAN", "starting_structure": "a guess, made by putting other elements into another crystal's structure, and relaxing or resizing it with learned potentials"}, "values": {"sites": {"Sc": {"Vzz_1e21_V_per_m2": 1.14, "asymmetry": 0.08, "isotope": "45Sc", "quadrupole_coupling_size_MHz": 6.09, "highest_NQR_line_MHz": 1.3}, "Mn1": {"Vzz_1e21_V_per_m2": 1.16, "asymmetry": 0.42, "isotope": "55Mn", "quadrupole_coupling_size_MHz": 9.29, "highest_NQR_line_MHz": 2.7}, "Mn2": {"Vzz_1e21_V_per_m2": 1.53, "asymmetry": 0.54, "isotope": "55Mn", "quadrupole_coupling_size_MHz": 12.2, "highest_NQR_line_MHz": 3.5}, "Al1": {"Vzz_1e21_V_per_m2": -1.91, "asymmetry": 0.32, "Vzz_axis": "along c", "isotope": "27Al", "quadrupole_coupling_size_MHz": 6.78, "highest_NQR_line_MHz": 1.99}, "Al2": {"Vzz_1e21_V_per_m2": 1.23, "asymmetry": 0.19, "Vzz_axis": "at right angles to c", "isotope": "27Al", "quadrupole_coupling_size_MHz": 4.37, "highest_NQR_line_MHz": 1.3}}}, "ground_state": {"method": "r²SCAN", "program": "dft", "energy_above_hull_meV_per_atom": 0, "magnetic_order": "ferrimagnetic", "kind_of_order_is_decided_in_this_method": false}, "notes_on_the_results": {"notes": ["By Löwdin's projections, Al1's p orbital along the axis of Vzz holds 1.05 electrons, and the two across it 1.01 each on average; Al2's p orbital along the axis of Vzz holds 0.83 electrons, and the two across it 0.97 each on average. These counts move charge from anions to cations, so they compare only between sites with like neighbours, and to about 0.03 electron. In our tests an imbalance of under 0.2 electron followed the gradient poorly.", "At Sc, Mn1 and Mn2, a coarser mesh of k-points may change the gradient by up to a quarter, or by 0.04 × 10²¹ V/m² where it is small.", "The gradients are those of the magnetic state, whose order, uneven filling of the orbitals or slight distortion can give a site a gradient or an asymmetry that the structure's symmetry forbids. Where it makes a site's atoms differ, the largest is given. Vzz runs from +1.12 to +1.23 at Al2, from +1.02 to +1.14 at Sc and from −1.30 to +1.53 at Mn2. An NQR line leaves out the hyperfine field of that order, which would split it.", "The remaining notes are on the crystal's structure and ground state.", "The magnetic order is undecided, since the lowest states are too close to rank with confidence.", "A non-collinear magnetic order, of which none was calculated, is likely to be lower.", "In its magnetic order, a distortion strains the crystal by up to 0.6% and shifts atoms by up to 0.05 Å, which is averaged out in the structure that is given."]}, "run_times": {"this_property": ["r²SCAN single point with electric field gradients, 2 runs (36 atoms, spin-polarised): 2.0 min (180 k-points) and 2.0 min (90 k-points) on 16 vCPUs (Intel Xeon).", "r²SCAN single point (36 atoms, 6×6×6 k-mesh, spin-polarised): 6.1 min on 16 vCPUs (Intel Xeon).", "Together these used 2.7 vCPU-hours."]}}